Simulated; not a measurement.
{"formula": "Na2MnPuS4", "space_group": "P2/m", "property": "electric field gradients and quadrupole couplings", "method": {"name": "r²SCAN", "program": "dft", "known_error": "In our tests on 74 crystals, none a known magnet or with a U, 83 quadrupole couplings lay typically 10% from the measured ones, but small ones can be far off, and in four salts with nearly degenerate d orbitals Fe's Mössbauer splittings were mostly 1.6 to 3 times too large."}, "notes": ["The gradients are for atoms at rest. Vzz is the tensor's principal value of largest size. A coupling is the size of eQVzz/h, for the isotope's tabulated quadrupole moment Q (Stone, IAEA, INDC(NDS)-0833, 2021). A site's number counts its element's sites in the structure's order.", "Spin–orbit coupling is left out, which can move the gradients at and beside Pu. In our tests it moved some heavy elements' by next to nothing, and Bi's in Bi₂Se₃ by over half.", "The gradients are those of the magnetic state, whose order, uneven filling of the orbitals or slight distortion can give a site a gradient or an asymmetry that the structure's symmetry forbids. Where it makes a site's atoms differ, the largest is given. An NQR line leaves out the hyperfine field of that order, which would split it.", "The remaining notes are on the crystal's structure and ground state.", "A partly filled 5f shell has several states in r²SCAN, and a calculation can end in one that is up to 0.1 eV per atom above the lowest, with another gap and another ranking of the magnetic orders.", "r²SCAN puts the filled 5f levels of plutonium too high and the empty ones too low, so the real gap may be much wider than r²SCAN's.", "r²SCAN can choose the wrong magnetic order, or give one to a crystal that really has none."], "caution": "The crystal's structure or ground state is in some doubt; see the notes after the results.", "values": {"sites": {"Na1": {"Vzz_1e21_V_per_m2": -0.37, "asymmetry": 0.01, "Vzz_axis": "along c", "isotope": "23Na", "quadrupole_coupling_size_MHz": 0.935, "highest_NQR_line_MHz": 0.467}, "Na2": {"Vzz_1e21_V_per_m2": -0.27, "asymmetry": 0.38, "Vzz_axis": "at 43° to its shortest bond (to S)", "isotope": "23Na", "quadrupole_coupling_size_MHz": 0.686, "highest_NQR_line_MHz": 0.351}, "Mn": {"Vzz_1e21_V_per_m2": 0.93, "asymmetry": 0.11, "isotope": "55Mn", "quadrupole_coupling_size_MHz": 7.41, "highest_NQR_line_MHz": 2.22}, "Pu": {"Vzz_1e21_V_per_m2": null}, "S1": {"Vzz_1e21_V_per_m2": 3.05, "asymmetry": 0.51, "isotope": "33S", "quadrupole_coupling_size_MHz": 5.12, "highest_NQR_line_MHz": 2.67}, "S2": {"Vzz_1e21_V_per_m2": -1.86, "asymmetry": 0.49, "isotope": "33S", "quadrupole_coupling_size_MHz": 3.12, "highest_NQR_line_MHz": 1.62}}}, "structure": {"cell": {"a": 6.56, "b": 3.933, "c": 6.963, "beta": 108.51}, "sites": [["Na", "1a", 0, 0, 0], ["Na", "1e", 0.5, 0.5, 0], ["Mn", "1f", 0, 0.5, 0.5], ["Pu", "1g", 0.5, 0, 0.5], ["S", "2m", 0.2348, 0, 0.7186], ["S", "2n", 0.2515, 0.5, 0.2742]], "relaxed_in": "r²SCAN", "starting_structure": "a calculated one from the Alexandria database"}, "ground_state": {"method": "r²SCAN", "program": "dft", "energy_above_hull_meV_per_atom": 28, "magnetic_order": "antiferromagnetic"}, "notes_on_the_results": {"notes": ["In 10²¹ V/m², Vzz comes out as +13.0 (asymmetry 0.23) at Pu. That isn't given as a value, since the f shell may be partly filled, and this calculation can't be relied on for which of its orbitals are filled.", "The remaining notes are on the crystal's structure and ground state.", "The ground state's moments on plutonium are the spins alone, without the orbital moments that spin–orbit coupling brings. The real moments on plutonium, and their order, may be quite different, or they may vanish.", "In its magnetic order, a distortion shifts atoms by up to 0.03 Å, which is averaged out in the structure that is given."]}, "run_times": {"this_property": ["r²SCAN single point with electric field gradients (16 atoms, 320 k-points, spin-polarised): 3.0 min on 16 vCPUs (Intel Xeon)."]}}